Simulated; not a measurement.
{"subject": "Segregation of B in place of Si to the Σ9 (221)[1-10] symmetric tilt boundary of CoSi2 (fluorite)", "series": ["Guests in place of Si at the Σ9 (221)[1-10] symmetric tilt boundary of CoSi2 (fluorite), in which the guest changes", "B in place of Si at the grain boundaries of CoSi2 (fluorite), in which the boundary changes"], "method": "Plane-wave PAW r²SCAN, at a cutoff of 510 eV, with no spin–orbit coupling, zero-point energy or entropy. The periodic cell has 252 sites and one guest for every 1.27 nm² of the boundary, 11.3 Å from its images. Its size is fixed, and its second boundary, whose atoms are held, is 12.5 Å away. The learned potential PET-MAD proposed forms at the boundary from 55 starts. r²SCAN relaxed 6 of those forms, mostly the likeliest to be lowest. The perfect crystal, in a cell of 96 sites, was searched likewise. Throughout, the perfect crystal included, the guest replaces one Si atom. It may prefer another sort of site, which isn't compared here. A guest beside a vacancy wasn't tried, and a large one may lie lower there. Relaxations ran to 0.015 eV/Å, looser than the program's default, on 4 k-points with a Gaussian smearing of 0.25 eV. Each energy is a single point on 20 k-points, at a smearing of 0.15 eV, with a search for lower electronic states, extrapolated to no smearing. In those the program solves a few k-points and interpolates to the rest, which isn't its default, and the search's trials take a coarser mesh. The other cells' meshes are about as dense. The other methods are such single points on r²SCAN's lowest structures, scaled to their own volume of CoSi2: PBEsol (390 eV, lengths × 0.9993) and RPBE (390 eV, lengths × 1.0144). Neighbours are an element's atoms up to 1.25 times as far as its nearest. A segregation energy is a form's energy less that of the guest's lowest form in the perfect crystal, so a negative one means that the boundary binds it. Whether the guest would dissolve or precipitate isn't tested.", "known_errors": "In our tests on 6 cases in conducting compounds, twice the area moved the lowest segregation energy by 0.03 eV on average (3% of the mean size, and at most 0.05 eV), and the change in the work of separation by 0.02 eV on average (2% of the mean size, and at most 0.03 eV). Harder searches on other potentials found a form over 0.05 eV lower, in the bulk or at the boundary, in 1 of 20 random cases, and on the faces in 1 of 20. The wider cells were of NiAl, RuAl and TiN, the searches were in those, ZrN and TaN, and neither had a silicide or an antisite. ", "lab_check": "Too few measurements could be compared to pass or fail our segregation energies in conducting compounds. Against the only one, a loosely measured free energy in NiAl, r²SCAN bound the guest too strongly, by 438% of the measured size.", "clean_boundary": {"method": "r²SCAN", "crystal": "fluorite", "sigma": 9, "disorientation_deg": 38.94, "energy_J_m2": 0.974, "excess_volume_A": 0.09, "work_of_separation_J_m2": 2.75, "roomiest_hole_radius_A": 2.41, "roomiest_hole_radius_in_the_bulk_A": 2.3, "repeat_in_coincidence_cells": 1, "found_by": "A search of 718 trials on interatomic potentials, ranked by the learned PET-MAD, varied the grains' slide, the boundary's number of atoms and its repeat, at the crystal's composition. r²SCAN relaxed the lowest candidates, and this is the lowest of those that ended soundly, or the simplest that ties with it. Another form lies within 3% of its energy."}, "in_the_perfect_crystal": [{"form": "in place of Si", "r²SCAN": {"site_without_the_guest": {"neighbours": "4 Co at a mean 2.30 Å and 6 Si at a mean 2.66 Å", "Voronoi_volume_A3": 13.5}, "guest_off_that_site_A": 0.49, "guest_to_neighbours_A": {"Co": [1.98, 2.11, 2.11, 2.12], "Si": [2.33, 2.33, 2.33]}, "guest_Voronoi_volume_A3": 10.9, "largest_move_of_the_host_A": 0.44, "guest_Bader_charge_e": -0.28}}], "at_the_boundary": [{"form": "in place of Si, 2.0 Å from the plane", "such_places_per_nm2": 4.72, "r²SCAN": {"site_without_the_guest": {"neighbours": "3 Co at a mean 2.24 Å and 5 Si at a mean 2.55 Å", "Voronoi_volume_A3": 13.9}, "guest_to_neighbours_A": {"Co": [1.96, 2.15, 2.15], "Si": [2.09, 2.28, 2.28, 2.58]}, "guest_Voronoi_volume_A3": 11.2, "largest_move_of_the_host_A": 0.54, "guest_Bader_charge_e": -0.66, "segregation_energy_eV": -1.17}}, {"form": "in place of Si, 1.1 Å from the plane (the tightest site)", "such_places_per_nm2": 4.72, "r²SCAN": {"site_without_the_guest": {"neighbours": "4 Co at a mean 2.22 Å and 5 Si at a mean 2.61 Å", "Voronoi_volume_A3": 12.9}, "guest_off_that_site_A": 0.43, "guest_to_neighbours_A": {"Co": [1.99, 1.99, 2.11, 2.17], "Si": [2.28, 2.34, 2.38, 2.78]}, "guest_Voronoi_volume_A3": 10.5, "largest_move_of_the_host_A": 0.51, "guest_Bader_charge_e": -0.3, "segregation_energy_eV": -1.06}}, {"form": "in place of Si, 0.2 Å from the plane", "such_places_per_nm2": 4.72, "r²SCAN": {"site_without_the_guest": {"neighbours": "3 Co at a mean 2.24 Å and 4 Si at a mean 2.53 Å", "Voronoi_volume_A3": 14.2}, "guest_off_that_site_A": 0.5, "guest_to_neighbours_A": {"Co": [1.93, 2.01, 2.05], "Si": [2.15, 2.21, 2.25]}, "guest_Voronoi_volume_A3": 10.7, "largest_move_of_the_host_A": 0.61, "guest_Bader_charge_e": -0.55, "segregation_energy_eV": -1.03}}, {"form": "in place of Si, 3.3 Å from the plane", "such_places_per_nm2": 4.72, "r²SCAN": {"site_without_the_guest": {"neighbours": "4 Co at a mean 2.27 Å and 6 Si at a mean 2.69 Å", "Voronoi_volume_A3": 13.5}, "guest_off_that_site_A": 0.6, "guest_to_neighbours_A": {"Co": [1.96, 2.03, 2.03, 2.05], "Si": [2.32, 2.39, 2.39]}, "guest_Voronoi_volume_A3": 10.2, "largest_move_of_the_host_A": 0.87, "guest_Bader_charge_e": -0.26, "segregation_energy_eV": -0.73}}, {"form": "in place of Si, 1.9 Å from the plane", "such_places_per_nm2": 4.72, "r²SCAN": {"site_without_the_guest": {"neighbours": "4 Co at a mean 2.29 Å and 6 Si at a mean 2.60 Å", "Voronoi_volume_A3": 12.9}, "guest_off_that_site_A": 0.46, "guest_to_neighbours_A": {"Co": [2.01, 2.08, 2.09, 2.11], "Si": [2.18, 2.23, 2.29]}, "guest_Voronoi_volume_A3": 10.3, "largest_move_of_the_host_A": 0.51, "guest_Bader_charge_e": -0.41, "segregation_energy_eV": -0.47}}, {"form": "in place of Si, 1.0 Å from the plane (the roomiest site)", "such_places_per_nm2": 4.72, "r²SCAN": {"site_without_the_guest": {"neighbours": "4 Co at a mean 2.36 Å and 6 Si at a mean 2.69 Å", "Voronoi_volume_A3": 14.7}, "guest_off_that_site_A": 0.74, "guest_to_neighbours_A": {"Co": [1.98, 1.98, 2.1], "Si": [2.22, 2.22, 2.41]}, "guest_Voronoi_volume_A3": 11.9, "largest_move_of_the_host_A": 0.77, "guest_Bader_charge_e": -0.32, "segregation_energy_eV": -0.09}}], "lowest_form": {"segregation_energy_eV": {"r²SCAN": -1.17, "PBEsol": -1.19, "RPBE": -1.03}, "agreement": "The methods agree on the sign. In r²SCAN, PBEsol and RPBE the boundary binds the guest. They span 0.16 eV, or 13% of the largest."}, "cohesion": {"method": "The cell is parted at the weakest cut that was found for the clean boundary (others may be as weak) by 13 Å of vacuum, with a dipole correction, and relaxed. The change in the work of separation is the guest's energy on the faces less that in its lowest form at the boundary (Rice and Wang's measure), so a positive one strengthens it and a negative one embrittles it. This is ideal brittle parting, with no plasticity, and it matters only as far as the guest gathers there. r²SCAN relaxed 5 of the potential's forms on the faces.", "lab_check": "Too few measurements could be compared to pass or fail our changes to cohesion in conducting compounds. r²SCAN had the right sign for 0 of 2 guests that mechanical tests find to strengthen NiAl's boundaries, or for 2 of 2 with the guest left where the cut finds it. No other compound was checked.", "with_the_guest_in_its_lowest_form_on_or_just_under_either_face": {"form": "in place of Si, 3.2 Å beneath the outermost plane of a face that ends in Co and Si", "r²SCAN": {"site_without_the_guest": {"neighbours": "4 Co at a mean 2.29 Å and 6 Si at a mean 2.64 Å", "Voronoi_volume_A3": 13.2}, "guest_off_that_site_A": 0.72, "guest_to_neighbours_A": {"Co": [1.93, 2.0, 2.0, 2.04], "Si": [2.34, 2.34, 2.34]}, "guest_Voronoi_volume_A3": 9.8, "largest_move_of_the_host_A": 1.07, "guest_Bader_charge_e": -0.25, "change_in_work_function_eV": 0.0, "segregation_energy_eV": -1.01}, "change_in_work_of_separation_eV_per_guest": {"r²SCAN": 0.16, "PBEsol": 0.22, "RPBE": 0.2}, "at_this_coverage": {"r²SCAN": {"J_m2": 0.02, "percent_of_the_clean_work": 0.7}}, "agreement": "The methods agree on the sign. In r²SCAN, PBEsol and RPBE it raises the work of separation of the boundary. They span 0.06 eV, or 27% of the largest."}, "with_the_guest_left_where_that_cut_finds_it": {"form": "in place of Si, 2.3 Å beneath the outermost plane of a face that ends in Co and Si, though open to the vacuum", "r²SCAN": {"site_without_the_guest": {"neighbours": "3 Co at a mean 2.28 Å and 4 Si at a mean 2.64 Å"}, "guest_off_that_site_A": 0.64, "guest_to_neighbours_A": {"Co": [2.02, 2.05, 2.05], "Si": [2.24, 2.36, 2.37]}, "largest_move_of_the_host_A": 0.2, "guest_Bader_charge_e": -0.32, "change_in_work_function_eV": -0.02, "segregation_energy_eV": -0.5}, "change_in_work_of_separation_eV_per_guest": {"r²SCAN": 0.68, "PBEsol": 0.77, "RPBE": 0.65}, "at_this_coverage": {"r²SCAN": {"J_m2": 0.09, "percent_of_the_clean_work": 3.1}}, "agreement": "The methods agree on the sign. In r²SCAN, PBEsol and RPBE it raises the work of this parting, which isn't the easiest. They span 0.12 eV, or 16% of the largest."}}, "structure": {"about": "The lowest form at the boundary, relaxed in r²SCAN, in Å, from the guest outwards. The boundary is normal to z.", "cell": [[11.276, 0.0, 0.0], [0.0, 11.276, 0.0], [0.0, 0.0, 24.979]], "atoms": "B 0.00 0.00 0.00; Co 0.00 -1.75 -0.88; Si 0.00 0.72 1.97; Co 1.69 1.31 0.18; Co -1.70 1.31 0.19; Si 1.81 -0.47 -1.30; Si -1.82 -0.47 -1.30; Si 0.00 -2.16 1.41; Si 0.00 2.72 -0.49; Si -0.01 -1.16 -3.13; Si 1.85 1.98 -2.16; Si -1.86 1.98 -2.16; Si 1.87 -3.00 -0.52; Si -1.87 -3.00 -0.52; Co 0.00 -0.99 3.53; Si 3.71 0.16 0.25; Si -3.72 0.16 0.25; Co -1.79 1.92 2.81; Co 1.80 1.92 2.80; Co 1.87 0.11 -3.51; Co -1.88 0.11 -3.51; Si -1.85 3.38 1.19; Si 1.85 3.38 1.19; Co 0.00 3.26 -2.65; Si -0.01 1.38 -3.97; Co 3.74 -1.73 -0.85; Co -3.75 -1.73 -0.85; Si 0.00 -3.63 -2.26; Co -1.87 -3.57 1.63; Co 1.87 -3.57 1.63; Si -1.86 -2.22 3.31; Si 1.86 -2.22 3.31; Si 0.00 3.34 3.05; Si 1.90 0.12 4.15; Si -1.90 0.12 4.15; Si -3.74 0.80 2.51; Si 3.71 2.64 -0.46; Si -3.71 2.64 -0.45; Si 3.75 0.80 2.51; Si -3.77 -2.27 1.44; Si 3.77 -2.27 1.44; Co 0.00 4.59 0.90; Si 3.75 -1.15 -3.10; Si -3.76 -1.14 -3.10; Si 0.00 -4.73 2.00; Si 0.00 5.17 -1.37; Co -3.76 -1.12 3.64; Co 3.77 -1.12 3.64; Co -0.01 -3.01 -4.48; Si 1.87 -1.74 -4.88; Si -1.89 -1.74 -4.88; Co 1.89 -4.89 -1.83; Co -1.89 -4.89 -1.83; Co 3.74 3.23 -2.62; Co -3.74 3.23 -2.62; Si 3.75 1.37 -3.97; Si -3.76 1.37 -3.97; Si 3.76 -3.62 -2.24; Si -3.76 -3.62 -2.24; Si 0.00 -2.94 4.93; Si -1.88 -5.47 0.37; Si 1.88 -5.47 0.37; Co 5.64 1.39 0.08; Si 1.88 4.51 -3.15; Si 5.64 -0.49 -1.32; Si -1.88 4.51 -3.15; Si -3.72 3.27 3.05; Si 3.72 3.27 3.05; Si 0.00 -0.49 5.85; Si 1.87 2.60 4.96; Si -1.87 2.60 4.96; Co -3.73 4.52 0.91; Co 3.73 4.52 0.91; Si 1.87 0.73 -5.74; Si -1.89 0.73 -5.74; Si 1.88 -4.26 -4.02; Si -1.89 -4.26 -4.02; Si -0.01 3.89 -4.86; Co -1.86 -4.26 4.33; Co 1.86 -4.26 4.33; Si 5.63 2.00 -2.18; Si -3.74 -4.78 1.99; Si 3.74 -4.78 1.99; Si 5.64 -2.98 -0.49; Co -0.01 2.00 -6.17; Si 3.76 5.15 -1.35; Si -3.76 5.15 -1.35; Co 3.75 -3.01 -4.47; Co -3.77 -3.01 -4.47; Co 0.00 3.85 5.34; Co -5.63 1.98 2.83; Co 5.63 0.12 -3.52; Co 1.88 0.74 6.33; Co -1.88 0.74 6.33; Si -5.64 3.39 1.17; Co -5.64 -3.63 1.64; Si -3.76 -3.01 4.97; Si 3.76 -3.01 4.97; Si -5.63 -2.26 3.33; Si 0.00 -5.57 4.20; Si -5.64 0.12 4.13; Si -3.76 -0.50 5.88; Si 3.76 -0.50 5.88; Si 0.00 2.00 6.75; Si -0.01 -2.40 -6.67; Si 3.75 3.88 -4.84; Si -3.77 3.88 -4.84; Co 1.87 -1.13 -7.13; Co -1.89 -1.13 -7.13; Co 3.75 2.00 -6.17; Si -0.01 0.11 -7.49; Co -3.77 2.00 -6.17; Co 0.00 -2.40 7.11; Co 3.75 3.85 5.32; Co -3.74 3.85 5.32; Si 1.87 3.23 -6.63; Si -0.01 -4.88 -5.83; Si -1.89 3.23 -6.63; Si 5.63 -1.74 -4.88; Co 1.87 5.15 -5.36; Co -1.89 5.15 -5.36; Co 5.64 -4.89 -1.80; Si 1.87 -3.66 6.64; Si -1.87 -3.66 6.64; Si 5.63 4.49 -3.12; Si -5.64 -5.52 0.39; Si -3.74 -5.55 4.21; Si 3.75 -5.55 4.21; Si 1.88 -1.15 7.63; Si -1.88 -1.16 7.63; Si -5.64 2.61 4.98; Si 1.87 5.13 5.80; Si -1.87 5.13 5.80; Si 3.75 2.00 6.74; Si -3.76 2.00 6.74; Si 3.75 -2.40 -6.67; Si -3.77 -2.40 -6.67; Si 5.63 0.74 -5.74; Si 5.63 -4.26 -4.01; Co -5.64 -4.30 4.35; Si 3.75 0.12 -7.49; Si -3.77 0.12 -7.49; Co 3.75 -2.42 7.13; Co -3.76 -2.42 7.13; Si 3.75 -4.88 -5.82; Si -3.77 -4.88 -5.82; Co 5.64 0.74 6.32; Si -0.01 2.59 -8.37; Si 0.00 4.47 7.59; Si 1.87 1.37 8.52; Si -1.88 1.37 8.52; Si 1.87 -3.00 -8.25; Si -1.89 -3.00 -8.25; Co 5.63 -1.13 -7.13; Co -0.01 -4.27 -8.14; Si 5.63 3.23 -6.62; Co 5.63 5.14 -5.34; Co -0.01 2.62 8.97; Si 5.64 -3.67 6.65; Si -0.01 -4.27 8.46; Si -0.01 -1.76 9.33; Si 3.75 2.59 -8.37; Si -3.77 2.59 -8.37; Si 1.87 -5.56 -7.53; Si -1.89 -5.56 -7.53; Si 5.63 -1.16 7.63; Si 3.75 4.47 7.58; Si 5.64 5.11 5.80; Si -3.76 4.47 7.58; Si 1.87 -0.61 -9.43; Si -1.89 -0.61 -9.43; Co -0.01 0.72 -9.65; Co 1.87 3.83 -8.89; Co -1.89 3.83 -8.89; Co 1.87 -5.54 7.99; Co -1.88 -5.53 7.99; Co 3.75 -4.27 -8.13; Co -3.77 -4.27 -8.13; Co 1.87 -0.50 9.85; Co -1.89 -0.50 9.85; Co 3.75 2.62 8.97; Co -3.76 2.62 8.97; Si 3.75 -4.29 8.47; Si -3.77 -4.29 8.47; Si 3.75 -1.76 9.35; Si -3.77 -1.76 9.35; Si 5.63 1.37 8.51; Si 1.87 3.89 9.37; Si -1.89 3.89 9.37; Si -0.01 0.75 10.32; Si 1.87 1.89 -10.00; Si -1.89 1.89 -10.00; Co 3.75 0.72 -9.65; Co -3.77 0.72 -9.65; Si 5.63 -3.00 -8.25; Si -0.01 4.97 -9.17; Si 5.63 -5.57 -7.52; Si 5.63 -0.61 -9.43; Si 3.75 0.75 10.32; Si -3.77 0.75 10.32; Si 3.75 4.97 -9.17; Si -3.77 4.97 -9.17; Co 5.63 3.83 -8.89; Co 5.63 -5.55 8.00; Co -0.01 -3.64 10.66; Si 1.87 -3.75 -10.49; Si -1.89 -3.75 -10.49; Si -0.01 -0.66 -11.32; Co 5.63 -0.50 9.85; Si 1.87 -4.91 10.22; Si -1.89 -4.91 10.22; Si 1.87 -2.41 11.12; Si -1.89 -2.41 11.12; Si 5.63 3.89 9.38; Si -0.01 3.24 11.16; Si 5.63 1.89 -10.00; Co 3.75 -3.65 10.66; Co -3.77 -3.65 10.66; Co 1.87 -1.81 -11.60; Co -1.89 -1.81 -11.60; Co -0.01 -4.92 -10.84; Si 3.75 -0.66 -11.32; Si -3.77 -0.66 -11.32; Si 1.87 0.07 12.02; Si -1.89 0.07 12.02; Si 3.75 3.24 11.16; Si -3.77 3.24 11.16; Si 1.87 5.02 -11.06; Si -1.89 5.02 -11.06; Co -0.01 1.37 -12.35; Si 5.63 -3.75 -10.49; Co 3.75 -4.92 -10.84; Co -3.77 -4.92 -10.84; Si -0.01 -3.05 -12.12; Co 1.87 4.50 11.62; Co -1.89 4.50 11.62; Si 1.87 2.63 -12.24; Si -1.89 2.63 -12.24; Si 5.63 -4.91 10.22; Si 5.63 -2.41 11.12; Co 3.75 1.37 -12.35; Co -3.77 1.37 -12.35; Co 5.63 -1.81 -11.60; Si 3.75 -3.05 -12.12; Si -3.77 -3.05 -12.12; Si -0.01 -5.52 11.99; Si 5.63 0.07 12.02; Si 5.63 5.02 -11.06; Co 5.63 4.50 11.62; Si 3.75 -5.53 11.99; Si 5.63 2.63 -12.24; Si -3.77 -5.53 11.99"}, "run_times": ["relaxations with the learned potential PET-MAD, which propose the guest's sites, 3 runs (96 to 252 atoms): 112 to 780 s each on 16 vCPUs (AMD EPYC).", "r²SCAN relaxation, 4 runs (96 atoms): 70 to 535 s each on 8 vCPUs (AMD EPYC, Intel Xeon).", "r²SCAN single point, with a search for lower electronic states, in the DFT code, 2 runs (96 atoms): 477 to 2,206 s each on 8 vCPUs (AMD EPYC, Intel Xeon).", "PBEsol stresses of the perfect crystal, for its lattice, in the DFT code (3 atoms): 6 s on 16 vCPUs (AMD EPYC).", "PBEsol single point, with a search for lower electronic states, in the DFT code, 2 runs (96 atoms): 151 to 176 s each on 8 vCPUs (AMD EPYC).", "RPBE stresses of the perfect crystal, for its lattice, in the DFT code (3 atoms): 6 s on 16 vCPUs (AMD EPYC).", "RPBE single point, with a search for lower electronic states, in the DFT code, 2 runs (96 atoms): 163 to 259 s each on 8 vCPUs (AMD EPYC, Intel Xeon).", "r²SCAN relaxation (252 atoms): 13 s on one H200.", "r²SCAN relaxation, 13 runs (252 atoms): 272 to 790 s each on 16 vCPUs (AMD EPYC, Intel Xeon).", "r²SCAN single point, with a search for lower electronic states, in the DFT code, 2 runs (252 atoms): 66 to 96 s each on one H200.", "r²SCAN single point, with a search for lower electronic states, in the DFT code, 9 runs (252 atoms): 64 to 138 s each on one H100.", "PBEsol single point, with a search for lower electronic states, in the DFT code, 3 runs (252 atoms): 32 to 45 s each on one H100.", "PBEsol single point, with a search for lower electronic states, in the DFT code, 2 runs (252 atoms): 31 to 41 s each on one H200.", "RPBE single point, with a search for lower electronic states, in the DFT code, 3 runs (252 atoms): 34 to 68 s each on one H100.", "RPBE single point, with a search for lower electronic states, in the DFT code, 2 runs (252 atoms): 40 to 48 s each on one H200.", "r²SCAN relaxation, 8 runs (252 atoms): 24 to 36 s each on one H100."]}